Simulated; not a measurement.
{"formula": "YRhPd2Ga4", "space_group": "R-3m", "property": "plasma frequency and Fermi velocity", "method": {"name": "r²SCAN", "program": "The DFT code and BoltzTraP2 26.3.1", "known_error": "In our tests on 28 metals, its plasma frequencies missed the measured ones by 13% in the median and were mostly too high, most of all in the magnets Fe and FeSn, at 1.7 and 2.6 times the measured."}, "notes": ["BoltzTraP2 interpolated the bands from 169 irreducible k-points. The sums over the Fermi surface are at 300 K, without spin–orbit coupling. The plasma frequency is Drude's, unscreened. All electrons are taken to have one mean free path λ, which isn't calculated. Correlations that make electrons heavier are left out."], "values": {"plasma_frequency_eV": 4.66, "rms_fermi_velocity_1e5_m_per_s": 6.21, "resistivity_times_mean_free_path_1e-16_ohm_m2": 14.8, "lowest_plasma_frequency_eV": 2.98, "highest_plasma_frequency_eV": 5.3, "resistivity_times_mean_free_path_along_best_axis_1e-16_ohm_m2": 11.8, "resistivity_times_mean_free_path_along_worst_axis_1e-16_ohm_m2": 30.2}, "structure": {"cell": {"a": 4.22, "c": 26.191}, "sites": [["Y", "3a", 0, 0, 0], ["Rh", "3b", 0, 0, 0.5], ["Pd", "6c", 0, 0, 0.2368], ["Ga", "6c", 0, 0, 0.1332], ["Ga", "6c", 0, 0, 0.4]], "relaxed_in": "r²SCAN", "starting_structure": "a calculated one from the Alexandria database"}, "ground_state": {"method": "r²SCAN", "program": "dft", "energy_above_hull_meV_per_atom": 91, "magnetic_order": "none"}, "notes_on_the_results": {"notes": ["The plasma frequency is 5.30 eV in the ab plane and 2.98 along c, with a root mean square of 4.66. On their own k-mesh, these sums have 0.36 states per eV and atom at the Fermi level.", "The resistivity times λ is 11.8 × 10⁻¹⁶ Ω m² in the ab plane and 30.2 along c, with a harmonic mean of 14.8."]}, "run_times": {"this_property": ["r²SCAN single point with band energies (8 atoms, 392 k-points, bands at 80 k-points): 26 s on 4 vCPUs (Intel Xeon).", "r²SCAN single point with band energies, 2 runs (8 atoms, 392 k-points): 8 s (bands at 169 k-points) and 17 s (bands at 320 k-points) on 16 vCPUs.", "BoltzTraP2, band interpolation and Boltzmann transport, 2 runs (8 atoms, 6 bands): 9 s (80 irreducible k-points) and 10 s (169 irreducible k-points) on 4 vCPUs (AMD EPYC).", "Together these used 9.7 vCPU-minutes."]}}